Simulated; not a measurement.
{"fragment": "CHCHCHCHCH", "formula": "C5H5", "face": "NiSi(111)", "about": "Part of a network of reactions for the thermal atomic layer deposition of NiSi on itself. The slab was cut from the crystal at rev-vdW-DF2's lattice (a = 5.156, b = 3.364, c = 5.600 Å), and is 8.2 Å thick, with its lowest 57% of atoms held and Ni and Si outermost. In rev-vdW-DF2 it had the lowest surface energy, by only 1 to 3%, of 39 endings of 9 low-index faces that aren't polar, each in its smallest cell, at chemical potentials midway between those of the film's equilibria with its two neighbouring solids. In rev-vdW-DF2's tests of this slab with Cl, CO and an adatom, a finer k-mesh than the energies' moved an energy of adsorption by up to 0.01 eV (0.8%), a wider cell (where the site was the same) by 0.009 eV (0.7%), and more held layers by 0.03 eV (2.3%), where the percentages are of those energies' mean size.", "method": "Plane-wave PAW DFT. rev-vdW-DF2 made the structures and vibrations, from starts that learned potentials proposed, and r²SCAN+rVV10, optB88-vdW and RPBE are single points on those structures. optB88-vdW is close kin to rev-vdW-DF2, so their agreement shows little, and RPBE has no dispersion, so it binds large fragments too weakly. A star marks what is adsorbed. Each fragment is alone in its cell on a clean face, where a film that grows is crowded and rough. Energies are electronic, with no zero-point energy unless they say so. The slab is Ni42Si48, with its lowest 51 atoms held, in a cell of 1.16 nm² by 25 Å, with a dipole correction. Its k-mesh is 2×2 shifted for structures and 3×3 shifted for energies, which are extrapolated from a Gaussian smearing of 0.2 eV. Each energy had a search for lower electronic states. rev-vdW-DF2's also tested for a magnet, and the other methods have spin only where it found one. Free molecules and solids were relaxed in rev-vdW-DF2 too, in cells and meshes of their own, and each method has one cutoff for them and the slab. Atoms count as bonded within 1.22 times the sum of their covalent radii plus 0.1 Å, and hollows of different stacking aren't told apart. Wavenumbers are with the slab held still, so by the reduced mass the stretch of a bond to one of its atoms is too low, by up to about half where that atom is much the lighter.", "search": "The learned potential PET-MAD relaxed 112 starts, which were made by docking it at random sites. It then tried 96 changes to the lowest. Another learned potential relaxed 144 more starts. DFT relaxed 5 of the proposed structures.", "known_errors": ["Against 9 binding energies of H, O and small molecules on Ru, Rh and Ir, derived from measurements, the mean absolute error was 0.33 eV (29% of the mean size) in rev-vdW-DF2, 0.49 (43%) in r²SCAN+rVV10, 0.33 (29%) in optB88-vdW and 0.29 (25%) in RPBE. In rev-vdW-DF2, all of them were too strong. RPBE's error is mostly that of NH₃ and two alkanes, which it binds too weakly or not at all. In rev-vdW-DF2, 7 differences between them of over 0.2 eV (0.61 on average) were 25% off, and 100% had the right sign. So rev-vdW-DF2 missed our pass mark (0.2 eV and 25%, with differences under 50% off and 85% right in sign). Trends between faces are barely tested. No measured case had a halogen, a precursor or a large ligand, or was on Mo or a compound.", "A random 75 early fragments were searched again, about three times as hard and from another seed. In rev-vdW-DF2 that found a state over 0.1 eV lower (3% of a mean formation energy) in 6 of them, by at most 0.8 eV. The larger ones among them had had about 50 to 65 starts on PET-MAD, where later ones have 112."], "first_starts_that_became_something_else_on_PET-MAD": {"(Cp)*": 2, "cyclo[CH(CHCH)CHCH]*": 2, "cyclo[CH(CH)CHCHCH]*": 1, "CHCHCHCCH* + H*": 1}, "formation_energy_eV": {"reaction": "5 CH4(g) → CHCHCHCHCH* + 7.5 H2(g)", "rev-vdW-DF2": 4.73, "r²SCAN+rVV10": 5.11, "optB88-vdW": 4.72, "RPBE": 6.41, "range": "1.69 eV, 32% of their mean size (0.39 eV without RPBE)", "signs": "agree"}, "in_rev-vdW-DF2": {"bonded": "C to 1 Si (×3); C to 1 Ni and 1 Si", "bonds_to_the_slab_Å": {"C1–Si(s)": [1.85], "C5–Si(s)": [1.94], "C7–Si(s)": [1.94], "C9–Si(s)": [1.84], "C9–Ni(s)": [2.1]}, "own_bonds_Å": {"C1–C3": 1.35, "C3–C5": 1.49, "C5–C7": 1.55, "C7–C9": 1.52}, "bader_charge_e": -2.72, "bader_charges_e": {"C1": -0.74, "C3": -0.02, "C5": -0.57, "C7": -0.59, "C9": -0.91}, "work_function_eV": {"clean": 4.92, "with_it": 4.44}, "d_band_centre_of_the_bonded_atoms_when_clean_eV": -1.9, "largest_move_of_a_slab_atom_Å": 0.67, "poses_and_their_eV_above_it_on_the_structures_mesh": [["C to 1 Si (×3); C to 1 Ni and 1 Si", 0.0], ["C to 1 Ni and 1 Si; C to 1 Ni; C to 1 Si (×2)", 0.14], ["C to 1 Ni and 1 Si; C to 1 Ni; C to 1 Si; C to 2 Si", 0.27], ["C to 2 Si (×2); C to 1 Si", 0.41]], "structure_Å": "C1 0.00 0.00 1.83; H2 0.82 0.25 2.51; C3 -1.19 -0.38 2.34; H4 -1.32 -0.40 3.43; C5 -2.39 -0.81 1.56; H6 -3.29 -0.57 2.16; C7 -2.46 -2.32 1.20; H8 -2.12 -2.93 2.07; C9 -3.89 -2.68 0.86; H10 -4.53 -2.74 1.75; Si(s) 0.33 0.11 0.01; Si(s) -2.77 -0.12 -0.21; Si(s) -1.26 -2.79 -0.25; Si(s) -4.18 -4.00 -0.40; Ni(s) -4.99 -1.44 -0.43"}, "run_times": ["a search for a fragment's poses with the learned potential PET-MAD (100 atoms): 888 s on 16 vCPUs (AMD EPYC).", "relaxations with a learned potential, and not DFT (100 atoms): 24 s on one shared H100.", "rev-vdW-DF2 relaxation of a slab, 6 runs (90 to 100 atoms): 40 to 197 s each on 16 vCPUs (AMD EPYC).", "rev-vdW-DF2 single point on a slab, with a search for lower electronic states, 3 runs (90 to 100 atoms): 27 to 340 s each on 16 vCPUs (AMD EPYC).", "r²SCAN+rVV10 single point on a slab, with a search for lower electronic states, 2 runs (90 to 100 atoms): 126 to 229 s each on 16 vCPUs (AMD EPYC).", "optB88-vdW single point on a slab, with a search for lower electronic states, 2 runs (90 to 100 atoms): 44 to 87 s each on 16 vCPUs (AMD EPYC).", "RPBE single point on a slab, with a search for lower electronic states, 2 runs (90 to 100 atoms): 29 to 60 s each on 16 vCPUs (AMD EPYC).", "rev-vdW-DF2 force constants of an adsorbate by finite differences in the DFT code, 2 runs (100 atoms): 524 to 603 s each on 16 vCPUs (AMD EPYC)."]}